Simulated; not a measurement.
{"formula": "C7H9N3S", "space_group": "P2_1/c", "property": "refractive index and optical absorption", "method": {"name": "r²SCAN+rVV10 by independent particles, moved to HSE06's gap, without excitons, local fields, phonons or spin–orbit coupling", "program": "dft", "known_error": "In our tests on three crystals of molecules or rare-gas atoms the refractive index was 6 to 9% too high, partly because their relaxed cells are denser than the measured ones."}, "notes": ["Local fields, which are strong in a molecule or a molecular ion, would lower the index most along its bonds, and can halve the birefringence.", "The onsets rest on HSE06's gap, which is too narrow in such crystals, and leave out excitons, which lower a real edge and so take back much of that error, or reverse it. In our two tests, that gap lay 0.3 and 0.4 eV above the measured edge of absorption.", "Coordinates of k are in the reciprocal axes of the conventional cell.", "The remaining notes are on the crystal's structure and ground state.", "In a crystal of molecules, the gap in r²SCAN+rVV10 was typically 35 to 45% narrower than by G₀W₀ in our tests."], "values": {"refractive_index_at_long_wavelengths": 1.81, "electronic_permittivity": 3.29, "refractive_index_at_589_nm": 1.86, "refractive_index_at_589_nm_by_polarisation": {"at 33° from a": 1.69, "along b": 1.88, "at 32° from c": 2.0}, "birefringence_at_long_wavelengths": 0.284, "birefringence_at_589_nm": 0.318, "abbe_number": 23, "onset_of_direct_absorption_at_1_per_μm_eV": 4.41, "onset_above_band_gap_eV": 0.06, "onset_of_direct_absorption_at_10_per_μm_eV": 4.62, "direct_absorption_at_589_nm_per_μm": 0, "efficiency_of_an_ideal_solar_cell_0.5_μm_thick_by_direct_absorption_percent": 0.0}, "structure": {"cell": {"a": 11.67, "b": 5.447, "c": 12.202, "beta": 89.13}, "sites": [["C", "4e", 0.0772, 0.1099, 0.1686], ["C", "4e", 0.0849, 0.2153, 0.5855], ["C", "4e", 0.1396, 0.138, 0.2638], ["C", "4e", 0.1548, 0.0108, 0.5985], ["C", "4e", 0.2102, 0.1575, 0.776], ["C", "4e", 0.2174, 0.5187, 0.1936], ["C", "4e", 0.3529, 0.2304, 0.4132], ["H", "4e", 0.0226, 0.5495, 0.6603], ["H", "4e", 0.0371, 0.2388, 0.5107], ["H", "4e", 0.1336, 0.0028, 0.3288], ["H", "4e", 0.163, 0.6262, 0.0343], ["H", "4e", 0.2725, 0.6764, 0.2048], ["H", "4e", 0.2654, 0.5432, 0.4131], ["H", "4e", 0.3284, 0.0576, 0.1419], ["H", "4e", 0.4186, 0.6242, 0.5783], ["H", "4e", 0.4576, 0.1876, 0.545], ["N", "4e", 0.2713, 0.1211, 0.8737], ["N", "4e", 0.3539, 0.5024, 0.5662], ["N", "4e", 0.3991, 0.1993, 0.0082], ["S", "4e", 0.4023, 0.5238, 0.8477]], "relaxed_in": "r²SCAN+rVV10", "starting_structure": "a measured one from the Crystallography Open Database"}, "ground_state": {"method": "r²SCAN+rVV10", "program": "dft", "energy_above_hull_meV_per_atom": 206, "magnetic_order": "none"}, "notes_on_the_results": {"notes": ["Every transition is moved up by 0.88 eV, which makes the least direct gap 4.40 eV, as in HSE06. The band gap in HSE06 is 4.34 eV, and without phonons nothing is absorbed between the two.", "The transition across r²SCAN+rVV10's least direct gap, at a point near k = (0.26, 0, 0.21), is weak: its Kane energy 2|p|²/m is 0.23 eV, as a mean over polarisations. The first transition at that point whose mean Kane energy is 1 eV or more lies 1.00 eV higher.", "Some polarisation reaches 1 per μm at 4.40 eV, and at 4.59 eV all of them do, a spread of 0.18 eV. The first polarisation lies at 38° from a and the last at 45° from a, 83° apart.", "Up to 11 eV, the mean ε₂, smoothed by 0.1 eV, has peaks of 5.2 at 5.8 eV and 4.3 at 6.3 eV."]}, "run_times": {"this_property": ["HSE06 single point with band energies (80 atoms, 8 k-points, bands at 9 k-points): 37 s on 32 vCPUs (Intel Xeon).", "r²SCAN+rVV10 single point with independent-particle optics (80 atoms, 24 k-points, 12-point k-mesh for the optics, 306 bands, k·p interpolation between the k-points): 1.7 min on 16 vCPUs (Intel Xeon).", "r²SCAN+rVV10 single point with independent-particle optics (80 atoms, 24 k-points, 1 k-point for the optics, 120 empty bands): 20 s on 16 vCPUs (AMD EPYC).", "Together these used 52 vCPU-minutes."]}}